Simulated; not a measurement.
{"material": "La on AlSb(110)", "family": "semiconductors under one contact", "design": {"semiconductor": "AlSb", "face": "(110)", "contact": "La"}, "name": "La on AlSb(110)", "semiconductor": "AlSb", "semiconductor_face": "(110)", "contact": "La", "contact_structure": "fcc", "contact_space_group": "Fm-3m", "spin": "none, so any magnetic order is left out", "terminating_element": null, "segregated_element": null, "method": "Periodic cells of alternating semiconductor and contact, each with two interfaces and its own orientation of the contact, which takes the strain. The learned potential PET-MAD chose each cell's endings and arrangement. Our DFT code then relaxed all but the semiconductor's middle in r²SCAN (PAW, 480 eV). A barrier joins r²SCAN's Fermi level to the bulk's HSE06 band edges through the electrostatic potential in that middle, with spin–orbit coupling in the valence edge. It and the interface energy are means of the cell's two interfaces. The interface energy is against the bulk semiconductor and the strained contact, whose strain energy is the learned potential's, at the chemical potentials given, which are in the middle of any range that is left free, and against the pure element for any added atoms. That with no reservoir has each cell at the potentials that favour it least, of those that the two crystals allow. A relaxation has settled once its forces are under 0.12 eV/Å and the next step promises under 0.03 eV, or once they are under 0.35 eV/Å and two steps have gained under 0.03 eV.", "check_against_measurements": {"summary": "The calculated electron barriers were compared with 84 published values, for cleanly laid metals and a few silicides on 16 semiconductors, and their difference between two semiconductors under one contact was 0.42 eV off (root mean square), or 0.38 eV without two partly finished cases. Diamond, SiC, GaN and ZnO were then set aside, as their barriers had been 0.6 to 1.2 eV off in separate checks of changing the contact, and on the other eleven it was 0.30 eV off, against 0.58 eV for predicting none, with barriers that were 0.16 eV too low on average, and nearly 0.4 eV on ZnS, ZnTe and CdTe. The difference between two contacts on one III–V crystal was worse than predicting none, and so was that between two nitrides or other such compounds on Si or Ge. On Ge, counting a later comparison, six of the seven contacts that were calculated under 0.35 eV measure 0.49 to 0.60. The ordered alloys, InAs, GaSb, AlSb, AlP, BP, BAs, BeTe, CdSe, the polar faces of CdS, compound contacts on any of these but Si and Ge, hole barriers, interface energies and the effect of changing the face are unchecked.", "properties": {"electron barrier": {"bar": "missed, with an error in a change of 0.42 eV, against a bar of 0.40 and 1.50 for predicting no change, once two partly finished cases are counted", "least_change_taken_as_resolved": "0.45 eV"}}, "failed": {"a barrier's change between two contacts on one III–V crystal": "an error in a change of 0.22 eV, against a bar of 0.40 and 0.17 for predicting no change", "a barrier's change between two nitrides or other such compounds on Si or Ge": "an error in a change of 0.36 eV, against a bar of 0.40 and 0.26 for predicting no change"}}, "notes": ["every interface is clean and at 0 K; the search lets the outer 3 to 4 Å of each crystal mix, which for a reactive metal can take up most or all of the contact, as that may be only 11 Å thick", "the search is short and can miss the lowest arrangement, and the barriers have no image lowering or band bending", "the k-mesh is shifted to leave out the zone's centre, so states at a band's very edge aren't sampled; a negative barrier means that the Fermi level lies in the band, and its size is rough", "VASP supplied the band edges' small steps from the k-mesh to the true extrema, and the spin–orbit shift"], "caution": "Some of these results are doubtful; see the notes after them.", "electron_barrier_eV": 0.59, "hole_barrier_eV": 0.98, "hse06_band_gap_eV": 1.57, "interface_energy_J_per_m2": -2.87, "interface_energy_with_no_reservoir_J_per_m2": -2.58, "values_are": "means over the cells", "cells_without_a_result": 0, "barrier_standard_error_eV": 0.14, "barrier_standard_error_is": "from the 0.14 eV by which such a contact's cells usually scatter", "chemical_potentials_against_the_elements_eV": {"Al": -0.27, "Sb": -0.27, "La": 0.0}, "cells": [{"contact_face": "(110)", "contact_strains_percent": [-4.5, -4.5], "area_angstrom2": 54.0, "formula": "Al20La20Sb27", "electron_barrier_eV": 0.59, "hole_barrier_eV": 0.98, "interface_energy_J_per_m2": -2.87, "depth_of_the_deepest_atom_whose_bonding_differs_from_the_bulks_angstrom": 4.2, "k_mesh": [4, 4, 1], "largest_force_eV_per_angstrom": 0.108, "relaxation_settled": true, "thickest_mixed_layer_angstrom": 6.4, "contact_atoms": 20, "contact_atoms_over_3.6_angstrom_from_the_semiconductors": 0, "structure_from_the_learned_potential": {"lattice_angstrom": [[0.0, 6.18, 0.0], [-8.74, 0.0, 0.0], [1.599, 2.946, 37.985]], "species": ["Sb", "La", "La", "Sb", "Sb", "La", "La", "Al", "Sb", "La", "Sb", "Al", "Sb", "Al", "Sb", "Al", "Sb", "Al", "Al", "Al", "Sb", "Sb", "Al", "Al", "Sb", "Sb", "Al", "Al", "Sb", "Sb", "Al", "Al", "Sb", "Sb", "Al", "Al", "Sb", "Sb", "Al", "Al", "Sb", "Sb", "Al", "Al", "Sb", "Sb", "Al", "Sb", "Sb", "La", "La", "La", "La", "Sb", "Sb", "Sb", "La", "La", "La", "La", "La", "La", "La", "La", "La", "La", "La"], "cartesian_positions_angstrom": [[-1.632, 7.916, -17.699], [-7.75, 0.698, -14.979], [-3.555, 2.075, -14.896], [-4.652, 5.163, -15.011], [-0.283, 3.673, -14.382], [-2.406, 5.078, -12.437], [-6.526, 4.244, -12.483], [-5.842, 1.184, -12.377], [-3.146, 1.935, -11.736], [-8.62, 1.585, -10.665], [-4.578, 4.961, -9.905], [-5.538, 2.453, -10.031], [-0.091, 4.681, -9.969], [-2.487, 3.391, -9.534], [-6.604, 1.593, -7.695], [0.017, 6.091, -7.667], [-2.18, 1.524, -7.645], [-4.443, 6.218, -7.587], [-2.185, 3.09, -5.463], [-6.555, 3.09, -5.463], [-4.37, 4.635, -5.463], [0.0, 4.635, -5.463], [0.0, 0.0, -3.278], [-4.37, 0.0, -3.278], [-2.185, 1.545, -3.278], [-6.555, 1.545, -3.278], [-6.555, 3.09, -1.092], [-2.185, 3.09, -1.092], [0.0, 4.635, -1.092], [-4.37, 4.635, -1.092], [-4.37, 0.0, 1.092], [0.0, 0.0, 1.092], [-6.555, 1.545, 1.092], [-2.185, 1.545, 1.092], [-2.185, 3.09, 3.278], [-6.555, 3.09, 3.278], [-4.37, 4.635, 3.278], [0.0, 4.635, 3.278], [0.0, 0.0, 5.463], [-4.37, 0.0, 5.463], [-2.185, 1.545, 5.463], [-6.555, 1.545, 5.463], [-6.705, 3.181, 7.513], [-2.043, 3.171, 7.525], [-4.375, 4.576, 7.633], [-0.003, 4.858, 7.856], [-4.385, 0.408, 9.401], [-6.607, 1.699, 9.729], [-2.144, 1.651, 9.716], [-6.492, 4.762, 10.686], [-2.28, 4.718, 10.705], [-0.009, 1.611, 11.948], [-4.38, 1.608, 12.42], [-4.422, 4.702, 13.373], [-7.056, 6.48, 14.154], [-1.731, 2.993, 14.068], [-1.597, -0.093, 14.822], [-7.236, 3.382, 14.867], [-3.999, 3.016, 16.367], [-7.745, 6.341, 17.49], [-4.831, 0.074, 16.497], [-2.737, 6.205, 18.69], [-9.736, 3.19, 17.323], [-6.113, 3.273, 18.756], [-3.304, 3.52, 20.081], [-9.064, 7.814, 21.148], [-5.361, 0.339, 20.981]]}, "structure_relaxed_in_r2scan": {"lattice_angstrom": [[0.0, 6.18, 0.0], [-8.74, 0.0, 0.0], [1.586, 2.823, 38.1]], "species": ["Sb", "La", "La", "Sb", "Sb", "La", "La", "Al", "Sb", "La", "Sb", "Al", "Sb", "Al", "Sb", "Al", "Sb", "Al", "Al", "Al", "Sb", "Sb", "Al", "Al", "Sb", "Sb", "Al", "Al", "Sb", "Sb", "Al", "Al", "Sb", "Sb", "Al", "Al", "Sb", "Sb", "Al", "Al", "Sb", "Sb", "Al", "Al", "Sb", "Sb", "Al", "Sb", "Sb", "La", "La", "La", "La", "Sb", "Sb", "Sb", "La", "La", "La", "La", "La", "La", "La", "La", "La", "La", "La"], "cartesian_positions_angstrom": [[-1.816, 7.8, -17.641], [-7.909, 0.524, -15.106], [-3.555, 2.026, -14.766], [-4.792, 5.174, -15.018], [-0.418, 3.41, -14.168], [-2.516, 5.045, -12.387], [-6.579, 4.29, -12.438], [-5.95, 1.191, -12.668], [-3.37, 1.863, -11.607], [-8.821, 1.636, -11.242], [-4.614, 4.834, -9.818], [-5.7, 2.323, -10.116], [-0.081, 4.738, -10.007], [-2.418, 3.378, -9.543], [-6.615, 1.568, -7.681], [0.01, 6.096, -7.706], [-2.175, 1.526, -7.632], [-4.445, 6.233, -7.584], [-2.185, 3.09, -5.463], [-6.555, 3.09, -5.463], [-4.37, 4.635, -5.463], [0.0, 4.635, -5.463], [0.0, 0.0, -3.278], [-4.37, 0.0, -3.278], [-2.185, 1.545, -3.278], [-6.555, 1.545, -3.278], [-6.555, 3.09, -1.092], [-2.185, 3.09, -1.092], [0.0, 4.635, -1.092], [-4.37, 4.635, -1.092], [-4.37, 0.0, 1.092], [0.0, 0.0, 1.092], [-6.555, 1.545, 1.092], [-2.185, 1.545, 1.092], [-2.185, 3.09, 3.278], [-6.555, 3.09, 3.278], [-4.37, 4.635, 3.278], [0.0, 4.635, 3.278], [0.0, 0.0, 5.463], [-4.37, 0.0, 5.463], [-2.185, 1.545, 5.463], [-6.555, 1.545, 5.463], [-6.693, 3.172, 7.528], [-2.059, 3.141, 7.592], [-4.356, 4.63, 7.669], [-0.02, 4.852, 7.829], [-4.35, 0.503, 9.436], [-6.67, 1.648, 9.707], [-2.129, 1.763, 9.871], [-6.474, 4.733, 10.527], [-2.212, 4.818, 10.942], [0.054, 1.648, 12.168], [-4.628, 1.806, 12.437], [-4.613, 4.988, 13.243], [-7.28, 7.596, 15.077], [-1.984, 3.213, 14.027], [-1.892, 0.125, 15.049], [-7.663, 4.524, 14.019], [-4.517, 3.054, 16.059], [-7.918, 6.001, 17.807], [-4.921, -0.072, 16.873], [-2.478, 6.436, 18.741], [-9.52, 3.152, 17.256], [-6.253, 2.881, 19.263], [-3.433, 3.354, 20.094], [-9.146, 7.617, 21.421], [-5.364, 0.15, 21.228]]}}], "notes_on_the_results": {"notes": ["in cell 1 the two interfaces together are rich in the semiconductor's anions, as the search could choose among a face's endings and add atoms; a real contact with fewer to draw on could have another barrier", "in cell 1 none of the contact's atoms is clear of the semiconductor's, so the Fermi level is the reacted layer's, which needn't be a metal", "in its cell the two crystals have mixed, so the interface isn't abrupt: the barrier there is that of the mixed layer found, and not of the contact's own crystal and face, and the interface energy includes the heat of that reaction, as far as this thin cell and short search let it go", "the search could add or remove atoms at the chemical potentials given, as if from a reservoir, and the interface energy includes what that gained; had the two crystals been their only source, with pure elements left over, the same cells would give −2.58 J/m², or less if those elements reacted in turn", "in cell 1 the thin contact has sheared, changed its structure or lost its order, as most atoms in its middle have left its crystal's sites, and the interface energy includes what that gained"]}, "run_times": ["structure search with the learned potential PET-MAD, 3 runs (67 to 121 atoms): 488 to 650 s each on 16 vCPUs (AMD EPYC).", "r²SCAN relaxation in our DFT code (67 atoms): 200 s on 16 vCPUs (Intel Xeon).", "r²SCAN single point in our DFT code (67 atoms): 254 s on 16 vCPUs (Intel Xeon)."]}